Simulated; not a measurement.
{"formula": "La4Bi2O", "space_group": "I4/mmm", "property": "orbital make-up of the electronic states", "method": {"name": "r²SCAN+rVV10, with Löwdin's projections of the states", "program": "our DFT code", "known_error": "In our tests on 61 crystals, our DFT code and VASP agreed within 0.05 eV on a centre and 1 point on a share nine times in ten, but another choice of orbitals often changes a share by 10 to 60% of itself, and typically moves a centre by 0.1 eV, or by 0.3 for an early metal's d and 0.7 for a metal's p."}, "notes": ["Our DFT code projects the states on free atoms' orbitals, made orthogonal by Löwdin's method, and our own script averages over energy, so counts and shares are approximate.", "A shell's centre is the mean energy of the middle 80% of its filled states, over all its element's atoms, and its marks are the means around their 10% and 90% points. Its count includes its share of the bonds, so a formally empty shell has one too.", "What a shell has below the lowest energy that is counted, as in the 2s bands of N, O and F, is left out, so its count can be short.", "Energies are from the Fermi level, and states are counted down to −12 eV, or −17 for Bi 6s. A shell may have gaps between its marks, so its centre is a mean and needn't be a level. Weight in a distant band can pull a mark far out, and the centre too.", "Densities of states are of both spins, and are converged to about 5%, except beside narrow peaks and in dips. Those at the Fermi level are averaged over about 0.1 eV, so beside a steep edge they take in its tail.", "The rest of the states lies in shells that aren't named, such as most elements' outer s, or in no orbital, as between the atoms. Most metals' empty p shells aren't projected on, so their neighbours' counts and shares take in part of that weight.", "The d shell of La is wide enough to take in part of the neighbours' states, so its weight in the filled states and at the Fermi level can be too high.", "The f shell of La is empty in the free atom, so its count is mixed in from other states, and its weight in the filled states and at the Fermi level depends much on the projection.", "These states are calculated without spin–orbit coupling, which would split Bi 6p."], "values": {"filled_shells": {"La 5d": {"electrons_per_atom": 2.1, "centre_eV": -1.96, "lower_mark_eV": -6.6, "upper_mark_eV": -0.2}, "La 4f": {"electrons_per_atom": 0.2, "centre_eV": -2.34, "lower_mark_eV": -5.5, "upper_mark_eV": -0.2}, "Bi 6s": {"electrons_per_atom": 1.6, "centre_eV": -10.97, "lower_mark_eV": -11.2, "upper_mark_eV": -10.9}, "Bi 6p": {"electrons_per_atom": 3.6, "centre_eV": -2.59, "lower_mark_eV": -3.4, "upper_mark_eV": -1.9}, "O 2p": {"electrons_per_atom": 4.6, "centre_eV": -5.38, "lower_mark_eV": -6.2, "upper_mark_eV": -4.2}}, "states_at_the_fermi_level_per_eV_per_atom": 0.64, "mean_states_per_eV_per_atom_in_ranges_from_the_fermi_level": {"−1.5 to 0 eV": 0.39, "−0.3 to 0 eV": 0.94, "0 to 0.3 eV": 0.59, "0 to 1.5 eV": 1.54}, "shares_at_the_fermi_level_percent": {"La 5d": 83, "La 4f": 9, "Bi 6p": 2, "O 2p": 1, "the rest": 4}, "states_at_the_fermi_level_per_eV_per_atom_of_its_element": {"La 5d": 0.94, "La 4f": 0.11, "Bi 6s": 0.004, "Bi 6p": 0.054, "O 2p": 0.026}}, "structure": {"cell": {"a": 4.799, "c": 18.054}, "sites": [["La", "4c", 0, 0.5, 0], ["La", "4e", 0, 0, 0.1762], ["Bi", "4e", 0, 0, 0.3607], ["O", "2a", 0, 0, 0]], "relaxed_in": "r²SCAN+rVV10", "starting_structure": "a calculated one from the Alexandria database"}, "ground_state": {"method": "r²SCAN+rVV10", "program": "our DFT code", "energy_above_hull_meV_per_atom": 81, "magnetic_order": "none"}, "notes_on_the_results": {"notes": ["Within 1.5 eV of the Fermi level the density of states, per eV and atom and averaged over about 0.1 eV, is highest (7.46) at the upper end of that range. Within 1.5 eV of the Fermi level it is lowest (0.005) at −1.15 eV."]}, "run_times": {"this_property": ["Our DFT code, r²SCAN+rVV10 single point with density of states (7 atoms, 8×8×8 k-mesh, 14×14×14 k-mesh for the density of states): 15 s on 16 vCPUs (AMD EPYC)."]}}